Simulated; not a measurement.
{"material": "amorphous SiO₂/largely crystalline HfO₂ with an oxide layer of 75% Dy and 25% Sr", "family": "dipole layers between amorphous silica and largely crystalline hafnia", "design": {"dopant": "Dy", "codopant": "Sr", "share": 25}, "added_cations_1e14_per_cm2": {"Dy": 5.44, "Sr": 1.81}, "method": "Learned potentials made this structure. NEP89 quenched the two films, and PET-MAD relaxed them, and then, with every mass set to 25 u, melted the middle of the stack at 5000 K, held it at 3200 K for 4.5 ps, cooled it to 1400 K in 9 ps and then to 100 K, and relaxed it. r²SCAN in our DFT code at 500 eV (PAW, Γ point, dipole correction) then relaxed it for up to 12 steps, towards 0.12 eV/Å. Atoms tagged 0 stayed where the potentials put them, and those tagged 2 moved as one body. The undoped stacks' and crystalline oxides' values were calculated beforehand in our DFT code, with the same PAW files. A threshold shift is the vacuum step of a blank, which is the same stack with a layer of HfO₂, less this stack's. The learned potential is poor for open 4f shells, so it melted Y in place of Dy, and only the DFT relaxation tells the two apart. There Dy is trivalent, with its 4f electrons held in the core, so their levels are left out of the gap.", "check_against_measurements": "This method missed its check: for six elements, differences between mean shifts were 0.32 V off, where 0.25 was allowed and predicting no change gives 0.44. That supports a large change's direction, and not its size. The other quantities are unchecked. Measured with Dy alone, in other stacks: about −0.25 V from a 1 nm cap, of which an unknown share reached the interface (Van Elshocht et al., Journal of Vacuum Science and Technology B 27, 209, 2009). Measured with Sr alone, in other stacks: the most negative of five caps of unknown dose (Kirsch et al., Applied Physics Letters, 2008), whose shifts were 0.25 to 0.6 V in size (Sivasubramani et al., VLSI Symposium 2007).", "limits": "There is no silicon channel, gate metal or fixed charge, and the layer was put at the interface by hand. The potentials have no explicit long-range electrostatics. PET-MAD's energies favour large dipoles more than r²SCAN's do, so it probably exaggerates differences between layers. The slab's free faces can set its gap. The melt's height is fixed by an assumed volume for each oxide, which the added thickness mostly repeats.", "note": "This is one small glass. Its step scatters from glass to glass by 0.6 to 1.2 V, depending on the layer, so only the mean of many is a prediction. A state's shares are as our DFT code divides it among the atoms, and another division would give other shares.", "caution": "Some of these results are doubtful; see the notes after them.", "zero_of_the_shifts": "The blank only adds HfO₂ to HfO₂, which should shift nothing, yet its vacuum step lies 0.26 ± 0.05 V from that of the stack with no layer, for an unknown cause. So the zero of these shifts is unsure by about that much, and those from the blank were mostly more negative than the measured ones.", "threshold_shift_of_all_cells_V": {"mean": -0.654, "standard_error": 0.077, "cells": 128, "mean_from_the_stack_with_no_layer": -0.39}, "r2SCAN": {"vacuum_step_hafnia_less_silica_eV": -0.648, "slab_gap_eV": 4.302, "highest_filled_state_shares": {"O": 0.95, "Si": 0.0, "Hf": 0.05, "Dy": 0.0, "Sr": 0.0}, "lowest_empty_state_shares": {"O": 0.57, "Si": 0.04, "Hf": 0.22, "Dy": 0.14, "Sr": 0.03}, "threshold_shift_V": -1.738, "largest_force_left_eV_per_angstrom": 0.082, "dopants": {"Dy": {"effective_coordination_number": 4.94, "oxygen_bond_angstrom": 2.247, "share_of_its_oxygens_on_Si": 0.29, "share_of_its_oxygens_on_Hf": 0.71}, "Sr": {"effective_coordination_number": 4.61, "oxygen_bond_angstrom": 2.529, "share_of_its_oxygens_on_Si": 0.44, "share_of_its_oxygens_on_Hf": 0.78}}, "Si_O_Si_bridges": 44, "oxygens_on_one_Si": 9, "O_O_bonds": 0}, "structure_from_the_learned_potentials": {"cell_angstrom": [10.5, 10.5, 29.0], "elements": "O Si Si Si O O O Si O O O Si Si O Si O Si Si Si O Si O O Si O O O Si Si O O O O O Si O O Si O O Si O O O O Si O O Si O O O O Si O Si O O O Si Si O O Si O O O O O O O O Hf O O Hf O O O O Hf O O Hf Hf O Hf O O O Hf O Hf O O O O O Hf O Hf O O O Hf O O Hf O O Hf Hf O O Hf O O O O Hf Hf O O O O Hf O Hf O O Hf O O O Hf O O O Hf O Hf O O Hf O Dy Dy O O Dy O Dy O O O O O Sr O O Sr Dy Dy", "tags": "1110001111100100011011100101100111000101100000110010101100000111001000012121221112122112221111122121211122121111212222112211112222121122222211211111111111111111111", "positions_angstrom": [[4.186, 2.553, 12.345], [4.393, 3.948, 11.472], [6.37, 7.419, 9.127], [1.159, 3.825, 5.906], [6.919, 7.622, 5.922], [6.469, 1.469, 6.143], [10.117, 3.976, 9.809], [9.451, 2.562, 10.349], [7.556, 0.572, 13.814], [7.585, 0.051, 11.095], [5.65, 6.568, 12.717], [8.874, 3.632, 6.232], [10.361, 4.846, 8.407], [3.255, 8.222, 12.839], [3.841, 4.795, 5.71], [1.033, 4.197, 7.493], [7.846, 0.888, 6.821], [7.196, 1.066, 9.866], [4.695, 10.015, 9.785], [4.77, 3.497, 5.311], [6.684, 5.689, 11.755], [9.811, 1.314, 9.406], [5.064, 7.061, 14.927], [8.081, 8.376, 6.806], [1.217, 0.791, 8.143], [7.896, 5.596, 12.81], [1.856, 8.238, 7.324], [4.065, 9.511, 12.574], [0.332, 0.076, 9.27], [8.982, 2.022, 6.525], [10.392, 9.069, 8.776], [2.803, 2.229, 14.827], [5.504, 8.602, 9.841], [6.002, 4.228, 11.53], [2.26, 1.358, 7.04], [3.602, 4.779, 7.309], [3.718, 9.927, 8.534], [7.298, 9.997, 12.591], [2.317, 4.683, 5.118], [7.808, 2.533, 10.277], [3.139, 1.777, 13.3], [7.567, 8.204, 8.365], [1.594, 2.268, 5.892], [10.159, 4.002, 5.28], [4.715, 6.122, 5.388], [6.066, 3.047, 6.194], [3.66, 5.123, 12.308], [5.592, 0.874, 9.722], [0.318, 7.854, 7.799], [0.245, 6.421, 8.573], [0.824, 10.385, 10.804], [8.157, 9.908, 6.265], [1.798, 1.631, 12.476], [4.162, 3.597, 8.252], [9.923, 2.013, 11.824], [4.359, 5.879, 13.746], [7.372, 3.883, 5.67], [3.384, 2.216, 7.853], [7.768, 0.681, 8.406], [3.17, 9.232, 7.157], [5.41, 7.195, 6.398], [4.007, 3.844, 9.87], [6.868, 6.415, 10.3], [0.476, 0.756, 12.16], [5.585, 6.609, 7.913], [2.811, 0.039, 6.264], [3.826, 10.176, 11.129], [9.612, 7.793, 6.678], [8.996, 4.578, 7.554], [4.389, 8.449, 6.466], [5.712, 3.369, 7.766], [2.897, 6.076, 14.535], [4.254, 0.096, 23.454], [7.06, 1.658, 20.067], [5.726, 0.097, 22.069], [3.101, 0.045, 19.735], [2.961, 8.854, 23.826], [8.246, 7.096, 21.874], [1.945, 8.517, 15.518], [6.976, 8.851, 20.142], [1.088, 5.456, 17.958], [8.25, 3.596, 21.876], [9.533, 8.816, 19.971], [4.254, 3.597, 23.456], [6.838, 5.35, 22.36], [4.32, 8.82, 19.897], [0.446, 9.093, 18.571], [5.721, 7.098, 22.066], [0.155, 1.846, 23.877], [0.154, 8.848, 23.879], [6.277, 1.879, 18.115], [4.431, 9.312, 16.575], [3.034, 3.725, 19.696], [9.937, 0.577, 18.886], [4.616, 7.18, 18.036], [3.001, 0.098, 21.868], [5.402, 8.846, 23.882], [9.332, 7.392, 14.782], [9.506, 3.596, 23.457], [10.305, 5.152, 16.489], [1.588, 5.351, 22.355], [1.802, 8.882, 20.238], [1.764, 5.369, 20.053], [1.965, 10.401, 18.04], [1.591, 1.849, 22.353], [0.47, 7.1, 22.064], [7.172, 8.822, 15.477], [6.841, 1.847, 22.362], [2.357, 1.87, 20.217], [1.513, 3.464, 18.215], [3.438, 7.336, 16.181], [8.337, 7.134, 19.803], [5.726, 3.598, 22.069], [9.82, 6.372, 18.685], [1.59, 8.849, 22.352], [0.475, 0.099, 22.063], [0.153, 5.348, 23.879], [5.399, 5.348, 23.882], [1.861, 7.432, 18.135], [3.204, 7.134, 19.732], [9.504, 7.098, 23.456], [8.252, 0.091, 21.876], [7.118, 5.541, 20.194], [7.14, 10.454, 17.936], [2.97, 5.398, 17.058], [8.24, 0.01, 19.772], [2.999, 3.599, 21.872], [9.509, 0.095, 23.455], [8.212, 5.35, 23.83], [8.215, 1.849, 23.831], [7.17, 7.182, 14.236], [2.959, 5.353, 23.826], [4.272, 5.401, 19.949], [4.758, 0.484, 18.716], [6.84, 8.848, 22.359], [2.994, 7.107, 21.87], [0.474, 3.6, 22.064], [2.962, 1.85, 23.825], [4.251, 7.099, 23.454], [5.403, 1.847, 23.882], [5.632, 9.007, 18.345], [0.056, 0.858, 16.005], [8.212, 8.847, 23.832], [8.98, 6.701, 16.658], [5.694, 9.578, 12.885], [5.884, 5.426, 18.5], [3.892, 3.622, 16.059], [8.064, 8.631, 12.904], [9.788, 8.618, 17.032], [5.75, 10.412, 15.19], [7.944, 2.796, 17.43], [10.093, 2.247, 17.544], [5.571, 1.932, 16.102], [0.159, 10.221, 13.348], [3.696, 0.238, 13.716], [7.305, 7.256, 18.053], [5.046, 4.513, 14.491], [1.122, 7.407, 13.495], [7.449, 5.765, 15.721], [4.722, 3.369, 18.323], [7.305, 3.576, 14.594], [9.234, 9.67, 15.023], [2.102, 0.089, 15.837]]}, "structure_after_r2SCAN": {"cell_angstrom": [10.5, 10.5, 29.0], "elements": "O Si Si Si O O O Si O O O Si Si O Si O Si Si Si O Si O O Si O O O Si Si O O O O O Si O O Si O O Si O O O O Si O O Si O O O O Si O Si O O O Si Si O O Si O O O O O O O O Hf O O Hf O O O O Hf O O Hf Hf O Hf O O O Hf O Hf O O O O O Hf O Hf O O O Hf O O Hf O O Hf Hf O O Hf O O O O Hf Hf O O O O Hf O Hf O O Hf O O O Hf O O O Hf O Hf O O Hf O Dy Dy O O Dy O Dy O O O O O Sr O O Sr Dy Dy", "tags": "1110001111100100011011100101100111000101100000110010101100000111001000012121221112122112221111122121211122121111212222112211112222121122222211211111111111111111111", "positions_angstrom": [[4.311, 2.685, 12.253], [4.481, 4.092, 11.41], [6.368, 7.445, 9.113], [1.159, 3.825, 5.906], [6.919, 7.622, 5.922], [6.469, 1.469, 6.143], [10.14, 4.007, 9.814], [9.456, 2.595, 10.323], [7.655, 0.746, 13.656], [7.624, 0.123, 10.99], [5.733, 6.749, 12.562], [8.874, 3.632, 6.232], [10.361, 4.846, 8.407], [3.383, 8.295, 12.764], [3.841, 4.795, 5.71], [1.033, 4.197, 7.493], [7.846, 0.888, 6.821], [7.184, 1.147, 9.819], [4.716, 10.058, 9.752], [4.77, 3.497, 5.311], [6.773, 5.797, 11.702], [9.815, 1.351, 9.379], [5.158, 7.295, 14.753], [8.081, 8.376, 6.806], [1.217, 0.791, 8.143], [7.968, 5.724, 12.767], [1.856, 8.238, 7.324], [4.112, 9.634, 12.505], [0.314, 0.089, 9.257], [8.982, 2.022, 6.525], [10.392, 9.069, 8.776], [2.845, 2.456, 14.63], [5.516, 8.639, 9.829], [6.084, 4.35, 11.455], [2.26, 1.358, 7.04], [3.602, 4.779, 7.309], [3.718, 9.927, 8.534], [7.349, 10.138, 12.493], [2.317, 4.683, 5.118], [7.818, 2.605, 10.215], [3.197, 1.948, 13.136], [7.567, 8.204, 8.365], [1.594, 2.268, 5.892], [10.159, 4.002, 5.28], [4.715, 6.122, 5.388], [6.066, 3.047, 6.194], [3.74, 5.29, 12.194], [5.585, 0.935, 9.67], [0.318, 7.854, 7.799], [0.245, 6.421, 8.573], [0.816, 10.418, 10.786], [8.157, 9.908, 6.265], [1.895, 1.806, 12.239], [4.162, 3.597, 8.252], [9.943, 2.067, 11.795], [4.446, 6.104, 13.607], [7.372, 3.883, 5.67], [3.384, 2.216, 7.853], [7.768, 0.681, 8.406], [3.17, 9.232, 7.157], [5.41, 7.195, 6.398], [4.03, 3.912, 9.84], [6.975, 6.469, 10.235], [0.57, 0.88, 12.096], [5.585, 6.609, 7.913], [2.811, 0.039, 6.264], [3.818, 10.269, 11.064], [9.612, 7.793, 6.678], [8.996, 4.578, 7.554], [4.389, 8.449, 6.466], [5.712, 3.369, 7.766], [3.003, 6.225, 14.448], [4.505, 0.51, 23.119], [7.283, 2.061, 19.726], [5.977, 0.511, 21.734], [3.319, 0.434, 19.385], [3.212, 9.268, 23.492], [8.497, 7.51, 21.54], [2.027, 8.739, 15.286], [7.187, 9.262, 19.824], [1.284, 5.797, 17.731], [8.5, 4.011, 21.541], [9.743, 9.222, 19.678], [4.505, 4.011, 23.122], [7.089, 5.764, 22.026], [4.534, 9.204, 19.574], [0.653, 9.49, 18.296], [5.972, 7.512, 21.732], [0.406, 2.26, 23.542], [0.405, 9.262, 23.545], [6.463, 2.238, 17.811], [4.516, 9.6, 16.32], [3.286, 4.118, 19.375], [10.14, 0.974, 18.577], [4.853, 7.536, 17.766], [3.252, 0.512, 21.534], [5.653, 9.26, 23.547], [9.408, 7.646, 14.607], [9.757, 4.011, 23.122], [10.493, 5.433, 16.259], [1.838, 5.765, 22.02], [2.023, 9.291, 19.902], [2.003, 5.759, 19.76], [2.144, 10.797, 17.702], [1.842, 2.263, 22.019], [0.721, 7.514, 21.729], [7.198, 9.079, 15.318], [7.092, 2.261, 22.027], [2.625, 2.265, 19.883], [1.709, 3.812, 17.922], [3.548, 7.654, 16.009], [8.549, 7.534, 19.506], [5.977, 4.012, 21.735], [10.029, 6.7, 18.454], [1.841, 9.263, 22.018], [0.726, 0.513, 21.729], [0.404, 5.762, 23.545], [5.65, 5.762, 23.548], [2.072, 7.79, 17.835], [3.454, 7.492, 19.423], [9.755, 7.512, 23.122], [8.503, 0.505, 21.542], [7.35, 5.928, 19.861], [7.357, 10.829, 17.587], [3.219, 5.713, 16.965], [8.451, 0.404, 19.446], [3.25, 4.013, 21.538], [9.76, 0.509, 23.121], [8.463, 5.764, 23.496], [8.466, 2.263, 23.497], [7.21, 7.397, 14.135], [3.21, 5.767, 23.491], [4.529, 5.778, 19.655], [4.981, 0.842, 18.37], [7.09, 9.262, 22.025], [3.245, 7.521, 21.536], [0.724, 4.014, 21.73], [3.213, 2.264, 23.491], [4.502, 7.513, 23.12], [5.654, 2.261, 23.548], [5.864, 9.344, 18.042], [0.065, 1.18, 15.765], [8.463, 9.261, 23.498], [9.157, 6.963, 16.453], [5.737, 9.774, 12.791], [6.12, 5.788, 18.146], [3.956, 3.907, 15.846], [8.115, 8.777, 12.777], [9.961, 8.916, 16.808], [5.802, 10.733, 15.0], [8.107, 3.174, 17.046], [10.261, 2.659, 17.242], [5.696, 2.276, 15.823], [0.394, 10.404, 13.358], [3.7, 0.394, 13.588], [7.51, 7.662, 17.784], [5.181, 4.76, 14.334], [1.182, 7.53, 13.378], [7.533, 6.029, 15.676], [4.941, 3.721, 18.035], [7.444, 3.796, 14.558], [9.271, 9.934, 14.906], [2.066, 0.344, 15.498]]}, "notes_on_the_results": {"known_limit": "Where our DFT code holds a lanthanide's 4f shell in the core, it uses pslibrary's PAW files with an added f projector. That projector was set by agreement with VASP, so a repeat in VASP isn't wholly independent. "}, "run_times": ["melt and quench of 2 cells with the learned potential PET-MAD, 64 runs (163 atoms): 3,008 to 5,317 s each on 4 vCPUs (AMD EPYC, Intel Xeon).", "r²SCAN relaxation in our DFT code, 128 runs (163 atoms): 132 to 800 s each on 16 vCPUs (AMD EPYC, Intel Xeon).", "HSE06 single point in our DFT code, 4 runs (163 atoms): 485 to 1,202 s each on 16 vCPUs (AMD EPYC, Intel Xeon)."]}